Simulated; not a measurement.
{"formula": "Mn3Co4Ge", "space_group": "I4/mmm", "property": "magnetic moments under pressure", "method": {"name": "r²SCAN, from cells of slightly less and more volume with the shape and atoms relaxed, at 0 K", "program": "dft", "known_error": "In our tests of r²SCAN on three strongly magnetic metals, the net moment's fall with pressure was within 12% of the measured one in two of them, but three times too small in YFe₂, and in 29 crystals whose d ln m/d ln V was 1 or more, another meta-GGA found no magnetic order in half, and typically differed by a factor of two in the rest."}, "notes": ["r²SCAN can give V, Cr or Mn moments that are too large, or that the real metal lacks, and may then make it far too soft. In one test, on ten metals in which a third or more of the atoms were of those elements and had at least 1 μB, three bulk moduli were 24 to 43% below the measured ones, and the rest within 18%.", "The remaining notes are on the crystal's structure and ground state.", "r²SCAN puts the magnetic metals Cr, Fe and Co too low in energy beside many of their compounds, so one that has been made can seem unstable, most of all where that element is among its competing phases.", "r²SCAN can give a metal moments that are too large, or that the real one lacks, and can choose the wrong order.", "r²SCAN's large moments on Mn made several metals' volumes over 5% too large in our tests."], "structure": {"cell": {"a": 4.016, "c": 11.394}, "sites": [["Mn", "2a", 0, 0, 0], ["Mn", "4e", 0, 0, 0.251], ["Co", "8g", 0, 0.5, 0.1255], ["Ge", "2b", 0, 0, 0.5]], "relaxed_in": "r²SCAN", "starting_structure": "a calculated one from the Alexandria database"}, "values": {"log_moment_slope_with_log_volume": 0.31, "hydrostatic_bulk_modulus_GPa": 206}, "ground_state": {"method": "r²SCAN", "program": "dft", "energy_above_hull_meV_per_atom": 37, "magnetic_order": "ferromagnetic"}, "notes_on_the_results": {"notes": ["With 2% less and more volume (steps of 0.02 in ln V), and the shape and atoms relaxed, in the same magnetic order, the pressure changes by +4.33 and −3.89 GPa, which is a bulk modulus of 206 GPa. Each 1% of volume changes a by 0.32% and c by 0.35%.", "The integral of the spin density's size, which is 1.84 μB per atom, changes by −0.57% when squeezed and by +0.66% when stretched, so d ln m/d ln V is 0.31. The net moment changes by −0.016 and +0.032 μB per formula unit."]}, "run_times": {"this_property": ["r²SCAN relaxation in a fixed cell, 5 runs (8 atoms, 864 k-points, spin-polarised): from 11 s to 15 s (both of those: 3 steps) on 16 vCPUs (AMD EPYC), summing to 67 s."]}}